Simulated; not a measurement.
{"material": "Cu(001) on Al-ended Ti₂AlN(0001) (211 MAX structure)", "family": "metal films on conducting carbides and nitrides", "design": {"metal": "Cu(001)", "substrate": "Ti2AlN(0001):Al"}, "interface": "Cu(001) on Al-ended Ti₂AlN(0001) (211 MAX structure)", "metal_structure": "fcc", "model": "A clean film on a clean face, at 0 K. It is strained to a common cell with at least six of its atoms to a layer, and never to a smaller one or a multiple of that, even where the two lattices match, so it usually meets the face at many different sites. The work of adhesion is the work to part them, or twice the metal's surface energy if that is less. The contact angle follows from it by the Young–Dupré equation.", "method": "r²SCAN+rVV10 with PAW at 450 eV, in the DFT code. The learned potential PET-MAD searched for the face's reconstruction and the film's placing, and DFT relaxed the lowest that it found, with the ceramic's lower half held and the film's outer layers rigid. There is no dipole correction. Each material's crystal and surface energy, and an insulator's band edges, were calculated once beforehand, and aren't among this design's timed runs.", "check_against_measurements": {"summary": "The work of adhesion was compared with published wetting, mostly read at second hand (Samsonov 1980, Xiao 1996, Nicholas 1998, Frage 2002, and others). Nearly all is of liquid drops, whose works were divided by 0.78, the median ratio of the liquids' measured tensions to the calculated surface energies. Only six pairs on these crystals were scored, too few for a verdict. Changes between Ag, Cu, Co and Ni on TiN were 0.89 J/m² off, against 1.68 for predicting none. The one change of substrate was 2.7 J/m² off, against a single doubtful angle for Co on ZrN, so the least change is supported only for a change of metal. On TiN and TiC, Ag, Cu, Co and Sn came out 0.5 to 1.2 J/m² too high. Pairs that reacted in the laboratory or were disputed were left out, though some are allowed here, such as Co on TiC. The angle was not scored, and the height is unchecked. Those six are all on the rock salt structure. Two that were found later, Cu on Mo₂C and Ag on Ti₂SnC, were missed by 0.1 and 0.2 J/m². The second was calculated to wet fully, so its value is just twice silver's surface energy. The other structures are unchecked, as are films of Sb, Bi and compounds.", "properties": {"work of adhesion": {"bar": "missed, with an error in a change of 1.30 J/m² where at most 0.45 was allowed, on 4 independent changes where 8 were needed", "least_change_taken_as_resolved": "1.5 J/m²"}}}, "warnings": ["This face's ending names its highest atoms, or an ionic crystal's highest cation, which needn't make up its whole outer plane."], "work_of_adhesion_J_per_m2": 3.53, "work_to_part_J_per_m2": 3.53, "work_to_part_before_sides_relax_J_per_m2": 3.62, "work_to_part_by_PET_MAD_J_per_m2": 2.93, "given_back_as_sides_relax_J_per_m2": {"film": 0.05, "ceramic": 0.04}, "contact_angle_degrees": 41, "metal_surface_energy_J_per_m2": 2.02, "ceramic_surface_energy_mean_of_both_faces_J_per_m2": 2.55, "first_layer_above_highest_ceramic_atom_angstrom": 1.95, "first_layer_to_nearest_ceramic_atom": {"Cu–Al": {"least_angstrom": 2.44, "mean_angstrom": 2.46, "film_atoms": 6, "film_atoms_near_the_least": 6, "near_means_within_angstrom": 0.35}, "Cu–Ti": {"least_angstrom": 4.22, "mean_angstrom": 4.31, "film_atoms": 6, "film_atoms_near_the_least": 6, "near_means_within_angstrom": 0.35}, "Cu–N": {"least_angstrom": 5.44, "mean_angstrom": 5.48, "film_atoms": 6, "film_atoms_near_the_least": 6, "near_means_within_angstrom": 0.35}}, "in_the_top_angstrom_of_a_cell_of_the_bare_face": "1 Al", "area_angstrom2": 38.2, "film_principal_strains": [0.0218, -0.0167], "angle_as_laid_between_film_shortest_in_plane_bond_and_face_shortest_repeat_degrees": 0.0, "k_mesh": [5, 4, 1], "crystals": ["Ti₂AlN is indexed in P63/mmc, with a = 2.971 Å, c = 13.601 Å, as DFT relaxed it. It started from the Materials Project's entry mp-4978, which PET-MAD relaxed first."], "structure_relaxed_by_PET_MAD": {"cell_angstrom": [[4.456, 2.573, 0.0], [-5.942, 5.146, 0.0], [0.0, 0.0, 29.723]], "elements": ["Al", "Al", "Al", "Al", "Al", "Ti", "Ti", "Ti", "Ti", "Ti", "N", "N", "N", "N", "N", "Ti", "Ti", "Ti", "Ti", "Ti", "Al", "Al", "Al", "Al", "Al", "Ti", "Ti", "Ti", "Ti", "Ti", "N", "N", "N", "N", "N", "Ti", "Ti", "Ti", "Ti", "Ti", "Cu", "Cu", "Cu", "Cu", "Cu", "Cu", "Cu", "Cu", "Cu", "Cu", "Cu", "Cu", "Cu", "Cu", "Cu", "Cu", "Cu", "Cu", "Cu", "Cu", "Cu", "Cu", "Cu", "Cu"], "positions_angstrom": [[-2.958, 3.447, 16.877], [2.935, 3.55, 16.852], [0.075, 3.365, 16.791], [-1.498, 6.091, 16.785], [1.566, 0.773, 16.855], [-1.486, 4.288, 14.602], [0.005, 1.699, 14.601], [1.482, 4.298, 14.6], [-4.451, 4.282, 14.6], [2.959, 1.73, 14.6], [-2.969, 5.151, 13.44], [-1.481, 2.573, 13.44], [-0.004, 5.145, 13.433], [-0.0, -0.006, 13.434], [1.48, 2.577, 13.434], [-2.97, 3.43, 12.268], [2.969, 3.43, 12.267], [-0.002, 3.428, 12.268], [-1.488, 6.001, 12.268], [1.485, 0.855, 12.267], [-1.485, 4.288, 10.035], [0.0, 1.715, 10.035], [1.486, 4.288, 10.035], [-4.456, 4.288, 10.035], [-2.971, 6.861, 10.035], [-2.973, 3.432, 7.791], [2.969, 3.432, 7.791], [-0.002, 3.432, 7.791], [-1.487, 6.005, 7.791], [1.484, 0.859, 7.791], [-2.973, 5.148, 6.629], [-1.488, 2.575, 6.629], [-0.002, 5.148, 6.629], [-0.002, 0.002, 6.629], [1.483, 2.575, 6.629], [-1.487, 4.29, 5.5], [-0.002, 1.717, 5.5], [1.484, 4.29, 5.5], [-4.458, 4.29, 5.5], [2.969, 1.717, 5.5], [-3.622, 7.316, 18.837], [-4.841, 9.488, 18.808], [-6.104, 11.678, 18.807], [-1.432, 8.679, 18.835], [-7.15, 8.208, 18.841], [-8.372, 10.32, 18.838], [-4.147, 5.642, 20.654], [-5.377, 7.796, 20.64], [-6.605, 9.931, 20.624], [-1.898, 6.915, 20.638], [-3.146, 9.055, 20.654], [-4.395, 11.205, 20.655], [-3.642, 7.353, 22.443], [-4.88, 9.497, 22.443], [-6.118, 11.641, 22.443], [-1.414, 8.639, 22.443], [-7.108, 8.21, 22.443], [-8.346, 10.354, 22.443], [-4.137, 5.638, 24.223], [-5.375, 7.782, 24.223], [-6.613, 9.926, 24.223], [-1.909, 6.924, 24.223], [-3.147, 9.068, 24.223], [-4.385, 11.212, 24.223]]}, "structure_relaxed_by_DFT": {"cell_angstrom": [[4.456, 2.573, 0.0], [-5.942, 5.146, 0.0], [0.0, 0.0, 29.723]], "elements": ["Al", "Al", "Al", "Al", "Al", "Ti", "Ti", "Ti", "Ti", "Ti", "N", "N", "N", "N", "N", "Ti", "Ti", "Ti", "Ti", "Ti", "Al", "Al", "Al", "Al", "Al", "Ti", "Ti", "Ti", "Ti", "Ti", "N", "N", "N", "N", "N", "Ti", "Ti", "Ti", "Ti", "Ti", "Cu", "Cu", "Cu", "Cu", "Cu", "Cu", "Cu", "Cu", "Cu", "Cu", "Cu", "Cu", "Cu", "Cu", "Cu", "Cu", "Cu", "Cu", "Cu", "Cu", "Cu", "Cu", "Cu", "Cu"], "positions_angstrom": [[-2.955, 3.446, 16.873], [2.936, 3.549, 16.842], [0.078, 3.355, 16.791], [-1.506, 6.1, 16.786], [1.568, 0.772, 16.846], [-1.494, 4.282, 14.605], [-0.002, 1.692, 14.598], [1.472, 4.292, 14.592], [-4.46, 4.276, 14.591], [2.95, 1.724, 14.598], [-2.975, 5.146, 13.441], [-1.488, 2.568, 13.441], [-0.009, 5.141, 13.431], [-0.006, -0.009, 13.432], [1.475, 2.573, 13.433], [-2.972, 3.43, 12.264], [2.967, 3.43, 12.262], [-0.006, 3.427, 12.264], [-1.491, 6.0, 12.264], [1.482, 0.855, 12.262], [-1.485, 4.288, 10.035], [0.0, 1.715, 10.035], [1.486, 4.288, 10.035], [-4.456, 4.288, 10.035], [-2.971, 6.861, 10.035], [-2.973, 3.432, 7.791], [2.969, 3.432, 7.791], [-0.002, 3.432, 7.791], [-1.487, 6.005, 7.791], [1.484, 0.859, 7.791], [-2.973, 5.148, 6.629], [-1.488, 2.575, 6.629], [-0.002, 5.148, 6.629], [-0.002, 0.002, 6.629], [1.483, 2.575, 6.629], [-1.487, 4.29, 5.5], [-0.002, 1.717, 5.5], [1.484, 4.29, 5.5], [-4.458, 4.29, 5.5], [2.969, 1.717, 5.5], [-3.602, 7.313, 18.819], [-4.818, 9.489, 18.794], [-6.089, 11.693, 18.793], [-1.425, 8.697, 18.816], [-7.14, 8.221, 18.849], [-8.356, 10.324, 18.851], [-4.146, 5.655, 20.636], [-5.367, 7.806, 20.625], [-6.59, 9.94, 20.614], [-1.883, 6.92, 20.623], [-3.133, 9.053, 20.636], [-4.392, 11.207, 20.639], [-3.635, 7.357, 22.409], [-4.873, 9.501, 22.409], [-6.111, 11.645, 22.409], [-1.407, 8.643, 22.409], [-7.101, 8.214, 22.409], [-8.339, 10.358, 22.409], [-4.13, 5.642, 24.19], [-5.368, 7.786, 24.19], [-6.606, 9.93, 24.19], [-1.902, 6.928, 24.19], [-3.14, 9.072, 24.19], [-4.378, 11.216, 24.19]]}, "run_times": ["search of a film's placings with PET-MAD (64 atoms): 43 s on 16 vCPUs (Intel Xeon).", "r²SCAN+rVV10 relaxation of a slab, 5 runs (24 to 64 atoms): 32 to 119 s each on 16 vCPUs (AMD EPYC, Intel Xeon)."]}